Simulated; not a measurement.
{"formula": "TiMnCo4", "space_group": "F-43m", "property": "relaxed structure and formation energy", "method": {"name": "r²SCAN", "program": "dft", "known_error": "On magnetic metals in our tests, it missed measured formation enthalpies by 0.08 eV per atom and volumes by 2% on average. Its competing phases and elements may have used any of our builds. Put on one zero, their energies agreed within 0.13 meV per atom in nine of ten, but about one magnetic run in fifty ended in another state."}, "notes": ["A learned potential took the relaxation's first steps, and DFT finished it. No distortion of lower symmetry was looked for, except any that an order of spins or orbitals brings, so the crystal may be unstable against one.", "The hull is built from a list of measured and predicted phases of these elements, in the same method. Most of those were relaxed by a learned potential and then loosely by DFT, which in a few left the potential's cell as it was.", "In our tests the cohesive energies of 22 transition metals missed by 0.4 eV per atom on average, and a compound carries its elements' errors in proportion.", "The states at the Fermi level are averaged over about 0.1 eV.", "The formation energy is relative to ω-Ti (lower in r²SCAN than its usual form), antiferromagnetic δ-Mn (lower in r²SCAN than its usual form) and ferromagnetic fcc Co (lower in r²SCAN than its usual form).", "Our list of phases has no other structure of this formula, so none was compared.", "r²SCAN puts the magnetic metals Cr, Fe and Co too low in energy beside many of their compounds, so one that has been made can seem unstable, most of all where that element is among its competing phases. In our tests, the formation energies of CoSb, Co₂P, Zr₂Co, HfCo₂, FeGe, FeSi and Cr₃Si lay about 0.1 to 0.2 eV per atom above measured ones, but those of Pt's alloys with Cr or Fe (CrPt₃, FePt, FePt₃ and Fe₃Pt) lay about as far below.", "r²SCAN can give a metal moments that are too large, or that the real one lacks, and can choose the wrong order."], "values": {"formation_energy_eV_per_atom": -0.215, "energy_above_hull_meV_per_atom": 37, "cohesive_energy_eV_per_atom": 4.68, "band_gap_eV": 0.0, "states_at_fermi_level_per_eV_per_atom": 1.03, "unenhanced_sommerfeld_coefficient_mJ_per_K2_per_mol_of_atoms": 2.42, "density_g_per_cm3": 7.65, "volume_Å3_per_atom": 12.25, "magnetic_order": "ferrimagnetic", "kind_of_order_is_decided_in_this_method": true, "net_moment_μB_per_formula_unit": 9.2, "dimensions_of_bonding": 3, "is_polar": false, "nearest_neighbours_Å": {"Co–Co": 2.35, "Mn–Co": 2.76, "Ti–Co": 2.76}, "neighbours": {"Ti": "12 Co at 2.76 Å and 4 Mn at 2.88 Å", "Mn": "12 Co at 2.76 Å and 4 Ti at 2.88 Å", "Co": "6 Co at 2.35 Å, 3 Mn at 2.76 Å and 3 Ti at 2.76 Å [icosahedron]"}, "lowest_mixture_of_other_formulas": [{"formula": "TiMnCo2", "space_group": "Fm-3m", "share_of_atoms": 0.667, "formation_energy_eV_per_atom": -0.378, "structure_is_from": "the Materials Project"}, {"formula": "Co", "share_of_atoms": 0.333}], "energy_above_that_mixture_meV_per_atom": 37}, "structure": {"cell": {"a": 6.649}, "sites": [["Ti", "4a", 0, 0, 0], ["Mn", "4c", 0.25, 0.25, 0.25], ["Co", "16e", 0.6248, 0.6248, 0.6248]], "relaxed_in": "r²SCAN", "before_relaxation": {"source": "a calculated one from the Alexandria database", "space_group": "F-43m", "cell": {"a": 6.654}, "sites": [["Ti", "4a", 0, 0, 0], ["Mn", "4c", 0.25, 0.25, 0.25], ["Co", "16e", 0.6247, 0.6247, 0.6247]]}}, "notes_on_the_results": {"notes": ["The relaxed crystal is itself among the listed phases, one from Alexandria."]}, "run_times": {"relaxation_and_ground_state": ["The learned potential PET-OMat, first guess at the structure, which DFT may not use (6 atoms): 7 s on 4 vCPUs (AMD EPYC).", "r²SCAN single point, 2 runs (6 atoms, spin-polarised): 11 s (5×5×5 k-mesh) and 17 s (432 k-points, light settings) on 4 vCPUs (AMD EPYC).", "r²SCAN relaxation (6 atoms, 8×8×8 k-mesh, spin-polarised, 5 steps): 13 s on 4 vCPUs (AMD EPYC).", "r²SCAN relaxation, 2 runs (12 atoms, 256 k-points, spin-polarised): 23 s (6 steps) and 35 s (8 steps) on 16 vCPUs (AMD EPYC).", "r²SCAN single point, 11 runs (spin-polarised): from 7 s (6 atoms, 432 k-points, light settings) to 50 s (12 atoms, 256 k-points, light settings) on 4 vCPUs, summing to 4.2 min.", "r²SCAN single point, 3 runs (12 atoms, spin-polarised): from 14 s (216 k-points, light settings) to 23 s (784 k-points) on 16 vCPUs (AMD EPYC), summing to 55 s.", "r²SCAN single point with band energies (6 atoms, 11×11×11 k-mesh, bands at 108 k-points, spin-polarised): 27 s on 4 vCPUs (Intel Xeon).", "Together these used 52 vCPU-minutes."]}}